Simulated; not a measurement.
{"formula": "BaAg2Ga3", "space_group": "Cmcm", "property": "electric field gradients and quadrupole couplings", "method": {"name": "r²SCAN", "program": "dft", "known_error": "In our tests on 74 crystals, 83 quadrupole couplings of various elements lay typically 10% from the measured ones, and within 25% four times in five, though small ones can be far off."}, "notes": ["The gradients are for atoms at rest. Vzz is the tensor's principal value of largest size. A coupling is the size of eQVzz/h, for the isotope's tabulated quadrupole moment Q (Stone, IAEA, INDC(NDS)-0833, 2021). A site's number counts its element's sites in the structure's order."], "caution": "Some of these results are doubtful; see the notes after them.", "structure": {"cell": {"a": 10.878, "b": 8.607, "c": 5.614}, "sites": [["Ba", "4c", 0, 0.1703, 0.25], ["Ag", "8e", 0.289, 0, 0], ["Ga", "4c", 0, 0.5818, 0.25], ["Ga", "8g", 0.1847, 0.7752, 0.25]], "relaxed_in": "r²SCAN", "starting_structure": "a calculated one from the Alexandria database"}, "values": {"sites": {"Ba": {"Vzz_1e21_V_per_m2": -6.82, "asymmetry": 0.35, "isotope": "137Ba", "quadrupole_coupling_size_MHz": 38.9, "highest_NQR_line_MHz": 19.9}, "Ag": {"Vzz_1e21_V_per_m2": 3.12, "asymmetry": 0.62}, "Ga1": {"Vzz_1e21_V_per_m2": 3.31, "asymmetry": 0.76, "Vzz_axis": "along c", "isotope": "69Ga", "quadrupole_coupling_size_MHz": 13.7, "highest_NQR_line_MHz": 7.47}, "Ga2": {"Vzz_1e21_V_per_m2": -6.14, "asymmetry": 0.51, "Vzz_axis": "at 26° to its shortest bond (to Ga)", "isotope": "69Ga", "quadrupole_coupling_size_MHz": 25.4, "highest_NQR_line_MHz": 13.2}}}, "ground_state": {"method": "r²SCAN", "program": "dft", "energy_above_hull_meV_per_atom": 64, "magnetic_order": "none"}, "notes_on_the_results": {"notes": ["By Löwdin's projections, Ga1's p orbital along the axis of Vzz holds 0.74 electrons, and the two across it 0.80 each on average; Ga2's p orbital along the axis of Vzz holds 0.90 electrons, and the two across it 0.72 each on average. These counts move charge from anions to cations, so they compare only between sites with like neighbours, and to about 0.03 electron. In our tests an imbalance of under 0.2 electron followed the gradient poorly.", "At Ba and Ag, a coarser mesh of k-points may change the gradient by up to a quarter, or by 0.04 × 10²¹ V/m² where it is small."]}, "run_times": {"this_property": ["r²SCAN single point with electric field gradients, 2 runs (12 atoms): 11 s (360 k-points) and 19 s (720 k-points) on 16 vCPUs (AMD EPYC).", "r²SCAN single point (12 atoms, 360 k-points): 15 s on 16 vCPUs (AMD EPYC).", "Together these used 12 vCPU-minutes."]}}